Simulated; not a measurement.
{"formula": "MnAg3Zn4", "space_group": "P4/mmm", "property": "magnetic ground state among collinear orders", "method": {"name": "r²SCAN", "program": "dft", "known_error": "On metals of V to Ni other than oxides and halides in our tests, it told rightly whether a magnet has a net moment or is an antiferromagnet in 82 of 96, made strong magnets' net moments 14% too large on average, and gave moments to 13 of 22 that have no magnetic order. Its competing phases and elements may have used any of our builds. Put on one zero, their energies agreed within 0.13 meV per atom in nine of ten, but about one magnetic run in fifty ended in another state."}, "notes": ["The moments are spins alone, and a site's is that within a sphere whose radius is about 0.4 of its atom's shortest bond.", "A label such as Zn1 counts that element's sites, in the structure's order.", "Moments that are too large can reverse the polarisation's sign, as they do in iron.", "In our tests r²SCAN made most magnetic metals' net moments too large, a few by over half. A weak moment can be several times too large, and even a large one may not be real."], "caution": "Some of these results are doubtful; see the notes after them.", "structure": {"cell": {"a": 2.895, "c": 14.568}, "sites": [["Mn", "1a", 0, 0, 0], ["Ag", "1b", 0, 0, 0.5], ["Ag", "2g", 0, 0, 0.2462], ["Zn", "2h", 0.5, 0.5, 0.1192], ["Zn", "2h", 0.5, 0.5, 0.3726]], "relaxed_in": "r²SCAN", "starting_structure": "a calculated one from the Alexandria database"}, "values": {"magnetic_order": "ferromagnetic", "kind_of_order_is_decided_in_this_method": false, "net_moment_μB_per_formula_unit": 3.71, "magnetisation_T": 0.35, "site_moments_μB": {"Mn": 3.83, "Zn1": -0.06}, "spin_polarisation_at_fermi_level_percent": -13, "list_of_orders": [{"order": "spins opposed in none of the Mn–Mn pairs at 2.92 Å, none at 4.12 Å and all at 14.37 Å", "energy_meV_per_magnetic_atom": -10.3}, {"order": "parallel spins", "energy_meV_per_magnetic_atom": 0}, {"order": "spins opposed in none of the Mn–Mn pairs at 2.92 Å, none at 4.12 Å and half at 14.37 Å", "energy_meV_per_magnetic_atom": 3.3}, {"order": "spins opposed in 1/4 of the Mn–Mn pairs at 2.92 Å, half at 4.12 Å and all at 14.37 Å", "energy_meV_per_magnetic_atom": 17.7}, {"order": "spins opposed in all of the Mn–Mn pairs at 2.92 Å, none at 4.12 Å and all at 14.37 Å", "energy_meV_per_magnetic_atom": 85}]}, "ground_state": {"method": "r²SCAN", "program": "dft", "energy_above_hull_meV_per_atom": 24}, "notes_on_the_results": {"notes": ["By their coarse meshes of k-points, the list's energies can be several meV off.", "The polarisation is averaged over about 0.1 eV, and is negative since it favours the minority spin.", "The magnetic order is undecided, since the lowest states are too close to rank with confidence. One of them has opposed spins and no net moment, and the values are for another.", "This is the lowest state found from nine collinear starts. The list's distances and energies, per Mn, are from rougher runs with fewer k-points, on the structure relaxed from parallel spins. With the two compared states relaxed and with the full k-points, the best other state lies 2.1 meV per Mn higher. The list leaves out further states, from +34 up."]}}